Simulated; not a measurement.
{"formula": "Rb2CaVF6", "space_group": "Fm-3m", "property": "altermagnetism and spin splitting", "method": {"name": "r²SCAN+U (U = 1 eV on V)", "program": "dft", "known_error": "Its classing of a given order agreed with a second analysis for all 137 antiferromagnets in our tests, so it is as sure as the calculated order and structure."}, "notes": ["These values belong to the calculated collinear order, which may well not be the real one, and another order would have others.", "The remaining notes are on the crystal's structure and ground state.", "In our tests on five chlorides and bromides, the gap in r²SCAN with a U was up to 1.5 eV too narrow. We have tested no fluoride, whose gap may be several eV too narrow.", "r²SCAN+U can choose the wrong magnetic order, or give one to a crystal that really has none."], "caution": "The crystal's structure or ground state is in some doubt; see the notes after the results.", "values": {"is_altermagnet": false, "largest_spin_moment_within_a_sphere_μB": 2.27}, "structure": {"cell": {"a": 8.62}, "sites": [["Rb", "8c", 0.25, 0.25, 0.25], ["Ca", "4a", 0, 0, 0], ["V", "4b", 0.5, 0.5, 0.5], ["F", "24e", 0.2581, 0, 0]], "relaxed_in": "r²SCAN+U (U = 1 eV on V)", "starting_structure": "a calculated one from the Alexandria database"}, "ground_state": {"method": "r²SCAN+U", "program": "dft", "energy_above_hull_meV_per_atom": 0, "magnetic_order": "antiferromagnetic", "kind_of_order_is_decided_in_this_method": false}, "notes_on_the_results": {"notes": ["In the calculated order, spins are opposed in 2/3 of the V–V pairs at 6.10 Å and in none at 8.62 Å. The real crystal's pattern can be another.", "It isn't an altermagnet, since a translation takes one spin's atoms to the other's, which makes the two spins' bands the same at every k-point. None of the orders that were searched is one.", "The remaining notes are on the crystal's structure and ground state.", "The magnetic order is undecided, since the lowest states are too close to rank with confidence.", "The gap depends on the order: in r²SCAN+U and on the same k-points, another state, with a net moment of 3.0 μB per formula unit, has a gap that is 0.09 eV narrower."]}}